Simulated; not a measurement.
{"formula": "Mg3(BO3)F3", "space_group": "P6_3/m", "property": "point defect", "of": {"defect": "O vacancy"}, "method": {"name": "DD-RSH-CAM supercell at one k-point, with the atoms held where r²SCAN left them after a search in PBEsol, and corrected for its size", "program": "VASP 6.6.1, with our DFT code for the band gap and the permittivities, and pydefect 0.10.1 for the correction", "known_error": "Seven anion vacancies' levels were 0.2 eV from measured ones on average."}, "notes": ["Charges from +2 to −2 were calculated, in a supercell of 120 atoms whose images lie 10.8 Å apart. There, at one mean-value k-point, away from Γ, VASP relaxed nine defect structures with PBEsol, and then, with r²SCAN, the best at each charge that the defect held. A relaxation stops, often at its first step in the second functional, once it is predicted to gain under 4 meV more in the first or 8 meV in the second, and that gain is counted. One that runs out of steps may have up to 50 meV left. The size correction (after Kumagai and Oba) uses a static permittivity of 5.3 to 5.6 by axis.", "The remaining notes are on the crystal's structure and ground state.", "The gap in r²SCAN is typically 20 to 30% too narrow, by our tests."], "caution": "Some of these results are doubtful; see the notes after them.", "values": {"host_band_gap_eV": 10.73, "stable_charges": [2, 1, 0, -1, -2], "further_charges_may_be_stable": true, "transition_levels": [{"charges": "+2/+1", "above_valence_band_eV": 5.63, "below_conduction_band_eV": 5.1}, {"charges": "+1/0", "above_valence_band_eV": 6.12, "below_conduction_band_eV": 4.6}, {"charges": "0/-1", "above_valence_band_eV": 9.17, "below_conduction_band_eV": 1.56}, {"charges": "-1/-2", "above_valence_band_eV": 9.23, "below_conduction_band_eV": 1.5}]}, "structure": {"cell": {"a": 8.806, "c": 3.088}, "sites": [["Mg", "6h", 0.367, 0.0299, 0.25], ["B", "2c", "1/3", "2/3", 0.25], ["O", "6h", 0.1545, 0.6042, 0.25], ["F", "6h", 0.3, 0.2101, 0.25]], "relaxed_in": "r²SCAN", "starting_structure": "a calculated one from the Materials Project"}, "ground_state": {"method": "r²SCAN", "program": "our DFT code", "energy_above_hull_meV_per_atom": 0, "magnetic_order": "none"}, "notes_on_the_results": {"notes": ["VASP then ran DD-RSH-CAM on five of the defect's structures and on the perfect cell, with the atoms held. Those are the states that were stable in r²SCAN or might become so, and the hybrid hasn't tested any other charge. The valence-band top is the perfect cell's highest level, moved by r²SCAN's step from its k-point to the true top, and the gap of 10.7 eV is DD-RSH-CAM's by our DFT code. DD-RSH-CAM's share of exact exchange falls from 100% at short range to 44% at long range, which is the inverse of the crystal's electronic permittivity, and is half way between at 0.3 Å.", "As the Fermi level rises through the gap, the defect's charge goes from +2 to +1, then 0, then −1, then −2. (+2/+1) lies 5.63 eV above the valence-band top and 5.10 eV below the conduction-band bottom. (+1/0) lies 6.12 eV above the valence-band top and 4.60 eV below the conduction-band bottom. (0/−1) lies 9.17 eV above the valence-band top and 1.56 eV below the conduction-band bottom. (−1/−2) lies 9.23 eV above the valence-band top and 1.50 eV below the conduction-band bottom.", "Counting from the valence-band top, the study from r²SCAN's energies, in HSE06's gap of 7.6 eV, has (+2/+1) at 3.39 eV; (+1/0) at 3.95 eV; (0/−1) at 6.94 eV; (−1/−2) at 7.02 eV. That puts (+2/+1) 4.20 eV, (+1/0) 3.64 eV, (0/−1) 0.65 eV and (−1/−2) 0.57 eV below HSE06's conduction-band bottom.", "At a charge of +2, its nearest B (at first 1.38 Å away) moves about 0.65 Å outwards. At a charge of +1, with one unpaired electron and 49% of the atoms' spin on one B, its nearest B (at first 1.38 Å away) moves about 0.1 Å outwards. At a charge of 0, its nearest B (at first 1.38 Å away) moves about 0.15 Å inwards. At a charge of −1, with one unpaired electron and 69% of the atoms' spin on two B, three Mg and two O, its nearest B (at first 1.38 Å away) moves about 0.3 Å outwards. At a charge of −2, its nearest B (at first 1.38 Å away) moves about 0.15 Å outwards.", "At a charge of −1, DD-RSH-CAM leaves a force of 0.8 eV/Å, net of any in the perfect cell, on an atom, so that state might gain up to some tenths of an eV by relaxing.", "The study in r²SCAN has these doubts, which the hybrid hasn't tested. With the Fermi level at the valence-band top, F on O's site and a distant vacancy of F together cost 1.0 eV less, so there this vacancy may turn into such a pair.", "The charge −1 is stable by only 0.03 eV, which is within this method's error, so it may not be stable at all. In the study in r²SCAN, the last electron at a charge of −1 and −2 is bound hardly more deeply, if at all, than one that traps itself in the perfect crystal, which gains 1.31 eV with its self-interaction avoided. So it may belong or pass to the host, and those charges may not be stable. In our tests on nine oxides of Zn, Cd or main-group metals, DD-RSH-CAM's gap was always wider than the measured one, by 0.7 eV on average. So this gap may be too wide, and levels may lie nearer one edge or both than is given."]}, "run_times": {"this_property": ["Our DFT code, r²SCAN DFPT permittivity and Born charges with their ground state (20 atoms, 72 k-points, further k-points of its own for the field's response): 13 s on 16 vCPUs (AMD EPYC).", "Our DFT code, RPA@r²SCAN dielectric matrix at one q-point with its ground state (20 atoms, 3 k-points, 865 empty bands, 150 eV screening cutoff): 15 s on 16 vCPUs (Intel Xeon).", "Our DFT code, DD-RSH-CAM single point (20 atoms, 54 k-points): 42 s on 16 vCPUs (Intel Xeon).", "Our DFT code, DD-RSH-CAM's screened stand-in single point with band energies (20 atoms, 54 k-points, bands at 1 k-point): 42 s on 16 vCPUs (Intel Xeon).", "Our DFT code, r²SCAN single point (20 atoms, 72 k-points): 12 s on 4 vCPUs (Intel Xeon).", "Our DFT code, HSE06 single point with band energies (20 atoms, 54 k-points, bands at 1 k-point): 32 s on 16 vCPUs (AMD EPYC).", "Our DFT code, r²SCAN single point with band energies (20 atoms, 160 k-points, bands at 4 k-points): 13 s on 4 vCPUs (Intel Xeon).", "Our DFT code, r²SCAN DFPT Γ-point phonons, permittivity and Born charges with their ground state (20 atoms, 72 k-points, further k-points of its own for the field's response): 29 s on 16 vCPUs (AMD EPYC).", "pydefect, finite-size charge corrections, 16 runs: 2 to 7 s each on 4 vCPUs, summing to 58 s.", "Its runs, timed or not, include those on the perfect crystal, and the semilocal search for the defect's structures."]}}